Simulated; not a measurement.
{"formula": "CdZn(SCN)4", "space_group": "I-4", "property": "surface energy and band edges", "of": {"face": "(1 0 0)", "termination": "S, with C at 1.31 Å and N at 2.27 Å beneath it as cut"}, "method": {"name": "r²SCAN on a slab", "program": "dft"}, "notes": ["The cut isn't flat, but goes round some atoms.", "The cut breaks 4.0 Cd–S (2.58 Å) bonds per nm², for the two new faces together.", "The slab is bare and stoichiometric. A learned potential (PET-OMat) chose its cut and starting positions, from which r²SCAN relaxed it, with its middle held.", "The remaining notes are on the crystal's structure and ground state.", "The gap in r²SCAN is typically 20 to 30% too narrow, by our tests."], "caution": "Some of these results are doubtful; see the notes after them.", "values": {"surface_energy_J_per_m2": null, "ionisation_energy_eV": null, "electron_affinity_eV": null}, "structure": {"cell": {"a": 11.116, "c": 4.548}, "sites": [["Cd", "2a", 0, 0, 0], ["Zn", "2c", 0, 0.5, 0.25], ["C", "8g", 0.0734, 0.2753, 0.8849], ["N", "8g", 0.0441, 0.3611, 0.0131], ["S", "8g", 0.1179, 0.1571, 0.6993]], "relaxed_in": "r²SCAN", "starting_structure": "a measured one from the Crystallography Open Database", "slab": {"atoms": 42, "thickness_A": 16.7, "surface_cell": {"a": 4.55, "b": 11.12, "gamma": 90.0}}}, "ground_state": {"method": "r²SCAN", "program": "dft", "energy_above_hull_meV_per_atom": 271, "magnetic_order": "none"}, "notes_on_the_results": {"notes": ["More than 3.5 Å below the face, neighbouring atoms move 0.6 Å against each other as the slab relaxes, so it may no longer be a piece of this crystal. So its figures are unreliable, and none is given as a value."], "on_the_method": {"known_error": "None applies, since it gives no value."}}, "run_times": {"this_property": ["The learned potential PET-OMat, first guess at the structure, which DFT may not use (14 atoms): 10 s on 4 vCPUs (AMD EPYC).", "The learned potential PET-OMat, screening and relaxations of candidate slabs, 5 runs (at most 128 atoms): from 2.9 min (1 face) to 9.4 min (12 faces) on 16 vCPUs, summing to 25 min.", "r²SCAN single point, 19 runs: from 26 s (42 atoms, 10 k-points, cell with vacuum) to 9.2 min (84 atoms, 42 k-points, cell with vacuum) on 16 vCPUs, summing to 58 min.", "r²SCAN single point, 5 runs (14 atoms): from 18 s (50 k-points) to 33 s (54 k-points) on 4 vCPUs (Intel Xeon), summing to 2.0 min.", "r²SCAN relaxation in a fixed cell (42 atoms, 8 k-points, cell with vacuum, 20 steps): 1.8 min on 16 vCPUs (Intel Xeon).", "r²SCAN single point with band energies (14 atoms, 24 k-points, bands at 1 k-point): 14 s on 4 vCPUs (Intel Xeon).", "HSE06 single point (14 atoms, 24 k-points): 16 s on 16 vCPUs (Intel Xeon).", "Together these used 23 vCPU-hours.", "These runs were for 8 cuts of its faces together."]}}